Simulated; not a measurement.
{"formula": "Sr0.75Ca1.25SiO4", "space_group": "P2_1/c", "property": "random alloy", "of": {"alloy": "(Sr1-xCax)2SiO4", "x": 0.625}, "method": {"name": "r²SCAN on a special quasirandom cell of 112 atoms, at 0 K and without the entropy of mixing; the gap is HSE06's without spin–orbit coupling, self-consistent on one k-point, plus what a dense mesh adds in the end members, and with degenerate band edges averaged", "program": "The DFT code, and icet 4.0 for the arrangement", "known_error": "In our tests on 19 crystals other than halides to which it gave over 6 eV, HSE06 missed the measured gap, mostly an edge of absorption, by 0.65 eV on average, and was usually too narrow; in 15 alloys, mostly of tetrahedral semiconductors, its bowing was 0.2 eV off on average."}, "notes": ["Sr is spread evenly over 2 kinds of site, though real atoms may prefer one."], "values": {"band_gap_eV": 6.38, "band_gap_with_spin_orbit_eV": 6.38, "gap_type": "direct", "valence_top_at": "Γ", "conduction_bottom_at": "Γ", "bowing_at_this_x_eV": 0.7, "end_members_gaps_in_this_structure_eV": {"Sr2SiO4": 6.34, "Ca2SiO4": 6.64}, "mixing_energy_meV_per_atom": 13.0, "interaction_parameter_eV_per_shared_site": 0.194, "formation_energy_eV_per_atom": -3.294, "density_g_per_cm3": 3.81, "volume_Å3_per_atom": 12.96, "volume_above_vegards_law_percent": 0.6}, "structure": {"cell": {"a": 5.574, "b": 6.883, "c": 10.703, "beta": 117.94}, "sites": [[{"Sr": 0.375, "Ca": 0.625}, "4e", 0.0265, -0.0036, 0.3], [{"Sr": 0.375, "Ca": 0.625}, "4e", 0.3046, 0.159, 0.072], ["Si", "4e", 0.346, 0.7187, 0.0831], ["O", "4e", 0.1508, 0.6783, 0.6404], ["O", "4e", 0.2647, 0.6717, 0.4318], ["O", "4e", 0.2837, 0.0102, 0.56], ["O", "4e", 0.3344, 0.2439, 0.808]], "relaxed_in": "r²SCAN", "starting_structure": "one between the relaxed Sr2SiO4 and Ca2SiO4, both begun in the structure of Sr2SiO4, which is a calculated one from the Materials Project"}, "ground_state": {"method": "r²SCAN", "program": "dft", "energy_above_hull_meV_per_atom": 22}, "notes_on_the_results": {"notes": ["Among measured and predicted phases the hull is of Ca2SiO4 (Pnma) and Sr2SiO4 (P2_1/c), and lies 9 meV per atom below the end members in this structure, from which the mixing energy is taken.", "The structure is the supercell's average, in Sr2SiO4's symmetry, and the atoms lie up to 0.22 Å from its sites. A learned potential took the relaxation's first steps, and DFT finished it.", "The formation energy is relative to fcc Ca, fcc Sr (ferromagnetic in r²SCAN, unlike the real metal; the moments lower that metal by about 8 meV per Sr atom), diamond Si and O₂ molecules."]}, "run_times": {"this_property": ["r²SCAN single point, 2 runs (28 atoms): 7 s (96 k-points) and 29 s (24 k-points, spin-polarised) on 16 vCPUs.", "r²SCAN relaxation (28 atoms, 24 k-points, 5 steps): 5 s on 16 vCPUs (AMD EPYC).", "r²SCAN single point with band energies, 2 runs (28 atoms, 24 k-points): 5 s (bands at 20 k-points) and 10 s (bands at 71 k-points) on 16 vCPUs (AMD EPYC).", "The learned potential PET-MAD, first guess at the structure, which DFT may not use (28 atoms): 14 s on 4 vCPUs (AMD EPYC).", "r²SCAN single point, 3 runs (28 atoms): from 9 s (30 k-points, spin-polarised) to 11 s (120 k-points) on 16 vCPUs (AMD EPYC), summing to 29 s.", "r²SCAN single point, 2 runs (28 atoms, 32 k-points): 9 to 10 s each on 4 vCPUs (AMD EPYC).", "r²SCAN relaxation, 3 runs: from 9 s (28 atoms, 30 k-points, 4 steps) to 73 s (112 atoms, 2×2×2 k-mesh, 6 steps) on 16 vCPUs (AMD EPYC), summing to 92 s.", "r²SCAN single point with band energies, 2 runs: 17 s (28 atoms, 30 k-points, bands at 74 k-points) and 17 s (112 atoms, 1 k-point, bands at 2 k-points) on 16 vCPUs (AMD EPYC).", "r²SCAN single point with band energies, 3 runs (28 atoms): from 5 s (4 k-points, bands at 2 k-points) to 8 s (30 k-points, bands at 5 k-points) on 4 vCPUs (AMD EPYC), summing to 18 s.", "The learned potential PET-MAD, relaxations of the shaken end members, with the choice of their supercell (112 atoms): 72 s on 4 vCPUs (AMD EPYC).", "HSE06 single point with band energies, 4 runs (28 atoms, bands at 2 k-points): from 20 s (18 k-points) to 35 s (4 k-points) on 16 vCPUs (AMD EPYC), summing to 1.7 min.", "icet and the learned potential PET-MAD, search for a special quasirandom structure, and its relaxation to start DFT from (112 atoms): 1.9 min on 4 vCPUs (AMD EPYC).", "r²SCAN+SOC single point with band energies, 2 runs (28 atoms, 4 k-points, bands at 2 k-points): 9 to 10 s each on 16 vCPUs (AMD EPYC).", "HSE06 single point with unfolded bands (112 atoms, 1 k-point, bands at 2 k-points): 13 min on 16 vCPUs (AMD EPYC).", "Together these used 5.1 vCPU-hours.", "Its runs, timed or not, include those on its pure end members."]}}